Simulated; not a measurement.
{"material": "amorphous Hf₀.₉Al₀.₁O₁.₁₉N₀.₅₁ on monolayer MoS₂", "family": "amorphous insulators on monolayer channels", "design": {"channel": "MoS2", "host": "Hf", "guest": "Al", "share": 0.1, "nitrogen": 0.3}, "what": "one cell of amorphous Hf₀.₉Al₀.₁O₁.₁₉N₀.₅₁", "formula": "Al4Hf35N20O46", "method": "Quenched from the melt with the learned potential PET-MAD, which also gave the vibrations, and relaxed with its cell in r²SCAN (our DFT code). The gap with vibrations is from one snapshot, so its difference from the gap at rest is noisy. A gap is at Γ. It passes over one filled level for every 20 anions, and up to as many empty ones that are spread over fewer than ten atoms. The optical permittivity is from r²SCAN in VASP.", "check_against_measurements": {"summary": "This method failed its check, against 20 barriers for holes by photoemission on MoS₂ and WS₂ of one or more layers. A change of insulator was 1.31 eV off (root mean square), where 0.5 was allowed and predicting no change gives 1.28. The values were 1.0 eV off, and the worst, one each of TiO₂ and ZnO, 2.5 eV. Three changes of channel on silica were 0.95 eV off, against 0.57. Six conduction edges by internal photoemission were from 0.4 eV too low to 1.4 eV too high. These figures are from before hydrogen was tethered to the anions in the melt. The channel's gap, which the barrier for electrons subtracts, is unchecked, as are the density, the permittivity and the bonds.", "properties": {}}, "caveats": ["By our own rule, a cell is partly crystallised if its cations' strongest Bragg peak is over half a perfect crystal's. Glassy ones have 0.15 to 0.4 of it, and some lie between.", "The hybrid's gaps of these glasses can miss those of real films by about 2 eV either way. Silica's is 9.9 eV against a measured 8.9 (Afanas'ev and Stesmans, 2000)."], "quench_ps": 14.1, "partly_crystallised": false, "density_g_cm3": 9.102, "optical_permittivity_zz": 4.974, "gap_ev": {"r2scan": 3.285, "hse06": 4.131, "dielectric_dependent_pbe0": 4.48, "dielectric_dependent_pbe0_with_vibrations": 4.331}, "cations": {"Al": {"anions_around": 4.0, "median_bond_angstrom": 1.781}, "Hf": {"anions_around": 6.2, "median_bond_angstrom": 2.146}}, "largest_force_left_ev_angstrom": 0.054, "structure_from_learned_potential": {"lattice_angstrom": [[11.06, 0.0, 0.0], [0.0, 11.06, 0.0], [0.0, 0.0, 11.06]], "sites_fractional": [["O", 0.8244, 0.3977, 0.7018], ["O", 0.2245, 0.3394, 0.8719], ["O", 0.5605, 0.8987, 0.0576], ["O", 0.7782, 0.2329, 0.4896], ["N", 0.5572, 0.0323, 0.83], ["N", 0.5374, 0.8361, 0.6814], ["Hf", 0.5092, 0.7343, 0.156], ["Hf", 0.5899, 0.0265, 0.6374], ["Hf", 0.8642, 0.0161, 0.2326], ["O", 0.493, 0.3419, 0.6948], ["Hf", 0.1038, 0.4634, 0.7747], ["O", 0.6858, 0.7067, 0.1548], ["N", 0.9848, 0.4094, 0.9232], ["Hf", 0.3063, 0.4906, 0.2468], ["Hf", 0.8664, 0.5539, 0.5917], ["O", 0.2929, 0.3151, 0.5132], ["Hf", 0.1996, 0.9399, 0.7592], ["O", 0.2646, 0.8212, 0.1563], ["N", 0.7653, 0.9834, 0.6639], ["O", 0.7722, 0.0159, 0.0464], ["Hf", 0.5869, 0.0927, 0.1055], ["Hf", 0.4922, 0.863, 0.8754], ["Hf", 0.7164, 0.7863, 0.7253], ["O", 0.706, 0.4676, 0.5039], ["N", 0.9427, 0.4142, 0.4654], ["N", 0.4359, 0.6773, 0.9926], ["Hf", 0.489, 0.7907, 0.5013], ["O", 0.1368, 0.3923, 0.2753], ["O", 0.2274, 0.5865, 0.3873], ["N", 0.0481, 0.6252, 0.1803], ["Al", 0.2987, 0.6454, 0.746], ["O", 0.8271, 0.7521, 0.5712], ["O", 0.4953, 0.3891, 0.4441], ["N", 0.8675, 0.6563, 0.9813], ["Hf", 0.6269, 0.3011, 0.5645], ["N", 0.5339, 0.1547, 0.4907], ["Hf", 0.3879, 0.4507, 0.5949], ["N", 0.9144, 0.1889, 0.2717], ["O", 0.6848, 0.0287, 0.2585], ["Al", 0.7929, 0.7688, 0.4145], ["N", 0.0042, 0.1012, 0.5502], ["O", 0.7306, 0.6044, 0.7258], ["O", 0.0546, 0.0058, 0.1938], ["Hf", 0.039, 0.5341, 0.3596], ["Hf", 0.5339, 0.2324, 0.854], ["Hf", 0.3195, 0.2958, 0.0282], ["Al", 0.5747, 0.0446, 0.3696], ["N", 0.4468, 0.0648, 0.2626], ["O", 0.2598, 0.7704, 0.6606], ["N", 0.3808, 0.3283, 0.2072], ["Hf", 0.3081, 0.9406, 0.3056], ["O", 0.3274, 0.8738, 0.4742], ["Hf", 0.979, 0.7483, 0.8585], ["Hf", 0.0719, 0.2238, 0.8855], ["O", 0.9048, 0.1692, 0.8093], ["O", 0.2716, 0.0612, 0.6537], ["O", 0.2438, 0.5128, 0.0781], ["O", 0.1905, 0.6195, 0.8605], ["N", 0.082, 0.297, 0.6883], ["O", 0.0343, 0.643, 0.5121], ["O", 0.1326, 0.8343, 0.3569], ["O", 0.4377, 0.5717, 0.7622], ["Hf", 0.7652, 0.0632, 0.851], ["Hf", 0.2557, 0.7027, 0.0102], ["O", 0.7054, 0.47, 0.2538], ["O", 0.6231, 0.2515, 0.1908], ["O", 0.4486, 0.6086, 0.5087], ["O", 0.2331, 0.5313, 0.648], ["Hf", 0.5667, 0.4074, 0.1266], ["O", 0.9158, 0.4365, 0.1978], ["Hf", 0.8242, 0.5075, 0.8656], ["Hf", 0.0955, 0.1811, 0.2426], ["N", 0.8393, 0.8725, 0.8572], ["Hf", 0.1896, 0.7294, 0.4936], ["O", 0.6364, 0.7518, 0.8903], ["O", 0.8675, 0.6446, 0.3479], ["O", 0.6684, 0.1953, 0.7133], ["O", 0.4304, 0.1543, 0.9987], ["Hf", 0.0654, 0.437, 0.0895], ["O", 0.0913, 0.8042, 0.9904], ["N", 0.9669, 0.5912, 0.7495], ["Hf", 0.8282, 0.336, 0.3431], ["N", 0.1287, 0.2521, 0.0731], ["Hf", 0.5895, 0.5421, 0.385], ["O", 0.0417, 0.8664, 0.6977], ["O", 0.3092, 0.8478, 0.8776], ["O", 0.6731, 0.2029, 0.9581], ["O", 0.4526, 0.8156, 0.3048], ["O", 0.864, 0.9125, 0.3954], ["Hf", 0.9209, 0.9452, 0.576], ["Hf", 0.9113, 0.2477, 0.6324], ["Hf", 0.7537, 0.8255, 0.0187], ["Hf", 0.393, 0.222, 0.3653], ["O", 0.8843, 0.8311, 0.1627], ["Al", 0.51, 0.5461, 0.9064], ["O", 0.1361, 0.0588, 0.872], ["O", 0.6027, 0.9301, 0.4729], ["N", 0.228, 0.1241, 0.3712], ["O", 0.6634, 0.5003, 0.9718], ["Hf", 0.1753, 0.1758, 0.5586], ["Hf", 0.0687, 0.8119, 0.1808], ["O", 0.643, 0.7125, 0.4144], ["Hf", 0.8452, 0.6082, 0.1665], ["N", 0.467, 0.3891, 0.9598], ["N", 0.4803, 0.5573, 0.2265]]}, "structure_after_r2scan": {"lattice_angstrom": [[11.417, -0.111, 0.021], [-0.111, 11.009, -0.135], [0.021, -0.135, 10.702]], "sites_fractional": [["O", 0.8148, 0.3876, 0.6937], ["O", 0.2133, 0.3543, 0.8818], ["O", 0.5684, 0.8937, 0.0689], ["O", 0.7823, 0.2263, 0.4859], ["N", 0.5781, 0.0316, 0.8561], ["N", 0.537, 0.8383, 0.6875], ["Hf", 0.5196, 0.7273, 0.1619], ["Hf", 0.5916, 0.0245, 0.6408], ["Hf", 0.8575, 0.022, 0.2276], ["O", 0.5066, 0.3414, 0.7037], ["Hf", 0.1081, 0.4652, 0.7694], ["O", 0.6935, 0.7085, 0.164], ["N", 0.9826, 0.4111, 0.9229], ["Hf", 0.3108, 0.5037, 0.2552], ["Hf", 0.8685, 0.5575, 0.5809], ["O", 0.3077, 0.3051, 0.5134], ["Hf", 0.2051, 0.9401, 0.763], ["O", 0.2467, 0.8349, 0.1554], ["N", 0.7629, 0.9797, 0.6567], ["O", 0.7741, 0.0206, 0.0403], ["Hf", 0.5778, 0.0851, 0.1073], ["Hf", 0.4964, 0.8605, 0.8808], ["Hf", 0.7136, 0.7832, 0.7183], ["O", 0.7188, 0.458, 0.488], ["N", 0.9489, 0.4079, 0.4691], ["N", 0.4369, 0.6836, 0.9934], ["Hf", 0.4654, 0.7857, 0.5072], ["O", 0.1459, 0.4016, 0.2803], ["O", 0.2209, 0.6125, 0.3844], ["N", 0.0341, 0.6309, 0.1854], ["Al", 0.3059, 0.6347, 0.7381], ["O", 0.8357, 0.756, 0.5717], ["O", 0.5103, 0.3836, 0.4503], ["N", 0.8598, 0.655, 0.9777], ["Hf", 0.6412, 0.3003, 0.573], ["N", 0.5437, 0.1533, 0.4994], ["Hf", 0.4014, 0.4415, 0.5992], ["N", 0.9128, 0.1933, 0.267], ["O", 0.6837, 0.0323, 0.2585], ["Al", 0.7835, 0.768, 0.4155], ["N", 0.0105, 0.1012, 0.538], ["O", 0.7361, 0.6024, 0.7165], ["O", 0.0431, 0.0121, 0.1881], ["Hf", 0.0455, 0.5361, 0.358], ["Hf", 0.5386, 0.2355, 0.865], ["Hf", 0.3144, 0.2902, 0.0279], ["Al", 0.5741, 0.0429, 0.3716], ["N", 0.4481, 0.0529, 0.2615], ["O", 0.2917, 0.7619, 0.6503], ["N", 0.3709, 0.3336, 0.2066], ["Hf", 0.3037, 0.9463, 0.3033], ["O", 0.3167, 0.8832, 0.4733], ["Hf", 0.9718, 0.7394, 0.8579], ["Hf", 0.0651, 0.2259, 0.881], ["O", 0.9049, 0.1738, 0.8033], ["O", 0.2759, 0.0639, 0.6605], ["O", 0.241, 0.5383, 0.0909], ["O", 0.1965, 0.6261, 0.8533], ["N", 0.0899, 0.2943, 0.685], ["O", 0.0317, 0.6414, 0.5154], ["O", 0.1145, 0.8497, 0.3625], ["O", 0.4409, 0.5678, 0.7598], ["Hf", 0.7746, 0.0591, 0.8442], ["Hf", 0.2607, 0.7157, 0.0075], ["O", 0.709, 0.4607, 0.2365], ["O", 0.5815, 0.2425, 0.2337], ["O", 0.4515, 0.597, 0.5018], ["O", 0.243, 0.5147, 0.6451], ["Hf", 0.5637, 0.388, 0.1269], ["O", 0.9257, 0.4356, 0.203], ["Hf", 0.8193, 0.4974, 0.8578], ["Hf", 0.0906, 0.1817, 0.2446], ["N", 0.8438, 0.8703, 0.8471], ["Hf", 0.1696, 0.7539, 0.5043], ["O", 0.64, 0.7516, 0.8891], ["O", 0.8531, 0.6352, 0.3597], ["O", 0.67, 0.1914, 0.7282], ["O", 0.4215, 0.1505, 0.9945], ["Hf", 0.0714, 0.4406, 0.0875], ["O", 0.0904, 0.8003, 0.9825], ["N", 0.9658, 0.5824, 0.746], ["Hf", 0.8277, 0.3399, 0.3402], ["N", 0.1243, 0.2536, 0.0737], ["Hf", 0.5953, 0.5389, 0.385], ["O", 0.0702, 0.859, 0.6592], ["O", 0.3162, 0.8618, 0.8845], ["O", 0.6495, 0.2389, 0.0056], ["O", 0.4369, 0.7985, 0.3046], ["O", 0.8515, 0.9145, 0.3943], ["Hf", 0.9236, 0.9464, 0.5695], ["Hf", 0.9239, 0.2571, 0.6111], ["Hf", 0.755, 0.8243, 0.0184], ["Hf", 0.4086, 0.2239, 0.3576], ["O", 0.8836, 0.8359, 0.1587], ["Al", 0.5073, 0.5428, 0.9084], ["O", 0.1232, 0.056, 0.866], ["O", 0.5797, 0.9239, 0.4724], ["N", 0.2332, 0.1239, 0.3617], ["O", 0.6564, 0.4948, 0.9518], ["Hf", 0.1845, 0.1708, 0.5546], ["Hf", 0.0609, 0.8197, 0.1795], ["O", 0.6377, 0.7118, 0.4312], ["Hf", 0.845, 0.6025, 0.1687], ["N", 0.4555, 0.3892, 0.9621], ["N", 0.4904, 0.5489, 0.224]]}, "run_times": ["r²SCAN and HSE06 on the channel in our DFT code, 2 runs (3 to 12 atoms): 8 to 30 s each on 16 vCPUs (AMD EPYC, Intel Xeon).", "melt, quench and vibrations of the glass with PET-MAD, 6 runs (105 atoms): 884 to 3,028 s each on 4 vCPUs (AMD EPYC, Intel Xeon).", "r²SCAN relaxation of the glass in our DFT code, 6 runs (105 atoms): 165 to 512 s each on 16 vCPUs (AMD EPYC, Intel Xeon).", "levels of the glass in our DFT code, once with HSE06 and twice with dielectric-dependent PBE0, 6 runs (105 atoms): 536 to 952 s each on 16 vCPUs (AMD EPYC, Intel Xeon).", "melt and quench of the film with PET-MAD, 16 runs (122 atoms): 1,009 to 1,799 s each on 4 vCPUs (AMD EPYC, Intel Xeon).", "relaxation of the sheet on the film with PET-MAD and D3, 16 runs (158 atoms): 444 to 797 s each on 4 vCPUs (AMD EPYC).", "r²SCAN+rVV10 relaxation of the stack in our DFT code, 16 runs (158 atoms): 113 to 190 s each on 16 vCPUs (AMD EPYC, Intel Xeon)."]}